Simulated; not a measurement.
{"formula": "C10H9ClN2O4", "space_group": "P2_1", "property": "Bader charges", "method": {"name": "r²SCAN+rVV10, with Bader's analysis of the density", "program": "our DFT code", "known_error": "In our tests on over 100 crystals, our DFT code's and VASP's mean charges of an element differed by 0.01 e in the median, and by about 0.3 e at most, in perchlorates, where our DFT code's match a calculation with all the electrons."}, "notes": ["Sites are numbered by element in the order of the structure's list, and are given only where an element's atoms differ by 0.05 e or more.", "A Bader charge is not an oxidation state: in a salt it's usually smaller, and in an alloy it also counts how the atoms share the space.", "Our own script averages the atoms' charges, and gives any maximum of the density on a bond between two like atoms of a non-metal or metalloid to those atoms.", "The remaining notes are on the crystal's structure and ground state.", "In a crystal of molecules, the gap in r²SCAN+rVV10 was typically 35 to 45% narrower than by G₀W₀ in our tests."], "values": {"mean_charges_e": {"C": 0.34, "H": 0.14, "O": -0.85, "N": -0.48, "Cl": -0.29}, "charges_of_unlike_sites_e": {"C1": -0.01, "C2": -0.01, "C3": 0.11, "C4": 2.18, "C5": 0.44, "C6": 0.01, "C7": 0.0, "C8": 0.46, "C9": 0.21, "C10": -0.01, "H1": 0.5, "H2": 0.15, "H3": 0.08, "H4": 0.12, "H5": 0.04, "H6": 0.13, "H7": 0.07, "H8": 0.11, "H9": 0.07, "O1": -1.27, "O2": -1.13, "O3": -0.52, "O4": -0.48, "N1": -1.3, "N2": 0.35}, "mean_basin_volumes_Å3": {"C": 8.8, "H": 5.5, "O": 16.2, "N": 10.4, "Cl": 27.1}}, "structure": {"cell": {"a": 7.077, "b": 6.471, "c": 11.521, "beta": 106}, "sites": [["C", "2a", 0.0419, -0.0015, 0.4252], ["C", "2a", 0.0676, 0.9809, 0.3095], ["C", "2a", 0.1017, 0.5, 0.8015], ["C", "2a", 0.0948, 0.9864, 0.9226], ["C", "2a", 0.1909, 0.7175, 0.8167], ["C", "2a", 0.2017, 0.9934, 0.5265], ["C", "2a", 0.2565, 0.9584, 0.2956], ["C", "2a", 0.3419, 0.7498, 0.9408], ["C", "2a", 0.3882, 0.9707, 0.5101], ["C", "2a", 0.4178, 0.9542, 0.3962], ["H", "2a", 0.0763, 0.402, 0.2467], ["H", "2a", 0.058, 0.4557, 0.8814], ["H", "2a", 0.104, 0.5156, 0.5631], ["H", "2a", 0.1836, 0.0112, 0.6162], ["H", "2a", 0.2579, 0.7453, 0.743], ["H", "2a", 0.2763, 0.9436, 0.2058], ["H", "2a", 0.3465, 0.618, 1.0005], ["H", "2a", 0.4355, 0.435, 0.6133], ["H", "2a", 0.4889, 0.7828, 0.9334], ["O", "2a", 0.0017, 0.126, 0.9507], ["O", "2a", 0.2726, 0.926, 0.9935], ["O", "2a", 0.277, 0.4588, 0.4021], ["O", "2a", 0.4679, 0.4592, 0.2841], ["N", "2a", 0.0467, 0.8719, 0.8207], ["N", "2a", 0.4417, 0.4626, 0.3848], ["Cl", "2a", 0.2975, 0.3236, 0.7949]], "relaxed_in": "r²SCAN+rVV10", "starting_structure": "a measured one from the Crystallography Open Database"}, "ground_state": {"method": "r²SCAN+rVV10", "program": "our DFT code", "energy_above_hull_meV_per_atom": 364, "magnetic_order": "none"}, "notes_on_the_results": {"notes": ["The remaining notes are on the crystal's structure and ground state.", "Its volume ends 6% smaller than in the measured structure from which it began. The calculation leaves out thermal and zero-point expansion."]}, "run_times": {"this_property": ["Our DFT code, r²SCAN+rVV10 single point with Bader charges (52 atoms, 90 k-points): 38 s on 16 vCPUs (AMD EPYC)."]}}